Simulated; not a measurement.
{"series": "Core levels of the products of the adsorption of the chlorosilanes on bare Si(111), with adatoms and rest atoms (2×2)", "what_changes": "the number of Cl", "about": "These values are gathered from the members' own records, and the series may have further members that aren't given here. A pair of members is compared in the methods that have both. The methods disagree on it if two put it in opposite orders, each by more than any stated margin, and it's otherwise too close to tell if one is within that margin. Signs are counted likewise. A percentage is null where the mean size is within the margin. Agreement between methods doesn't show that they're right.", "quantities": [{"quantity": "Si 2p3/2 binding energy from the clean face's vacuum level, in eV", "methods_and_checks": ["Plane-wave PAW DFT in VASP 6.6.1, as the difference of total energies with and without a core hole, corrected on a surface for the hole's periodic images. Each functional takes the same structure, which r²SCAN+rVV10 in our DFT code relaxed, mostly from a learned potential's proposal. Each element's binding energies are tied to one measured line, so the functionals' agreement on their size shows little, and it's their changes between members that test them. The runs have a frozen core, and on our test molecules r²SCAN's 2p shifts of Al, Si, P and S were on average 6 to 7% larger than all-electron PySCF's, by up to 0.6 eV, and some metals' were off by as large a share or more. A small shift whose initial- and final-state parts nearly cancel can be off by a larger one. A member with unlike atoms of an element gives the sort that its note names. Unless the quantity names an element, that atom can be of another element from one member to the next, as the one that binds comes first. Outside metals each face has its own zero, its vacuum level, so a change of binding energy between faces includes that of their potentials, and spectra wouldn't show it as it stands. Members can differ in their site and coverage, and their own records have the known errors."], "members": [{"member": "SiH2Cl2", "note": "2p3/2 of Si in ClH2Si, bonded to 2 H and Cl, and to Si of the surface; its sort is unchecked against measurements", "r²SCAN": 105.79, "HSE06": 105.79, "PBEsol": 105.71}, {"member": "SiCl4", "note": "2p3/2 of Si in Cl3Si, bonded to 3 Cl, and to Si of the surface; its sort is unchecked against measurements", "r²SCAN": 107.28, "HSE06": 107.34, "PBEsol": 107.11}], "agreement": {"margin": 0.1, "all methods": {"on_each_member's_sign": {"agree": 2, "disagree": 0}, "on_each_pair's_order": {"agree": 1, "disagree": 0}}, "HSE06 against r²SCAN": {"on_each_member's_sign": {"agree": 2, "disagree": 0}, "on_each_pair's_order": {"agree": 1, "disagree": 0}, "mean_difference": 0.03, "mean_absolute_difference_as_percent_of_the_mean_size": 0.0, "mean_absolute_difference_in_changes_between_members_as_percent_of_their_mean_size": 4.0}, "PBEsol against r²SCAN": {"on_each_member's_sign": {"agree": 2, "disagree": 0}, "on_each_pair's_order": {"agree": 1, "disagree": 0}, "mean_difference": -0.125, "mean_absolute_difference_as_percent_of_the_mean_size": 0.1, "mean_absolute_difference_in_changes_between_members_as_percent_of_their_mean_size": 6.0}}}, {"quantity": "shift of the named atom's line from the free molecule's, in eV", "methods_and_checks": ["Plane-wave PAW DFT in VASP 6.6.1, as the difference of total energies with and without a core hole, corrected on a surface for the hole's periodic images. Each functional takes the same structure, which r²SCAN+rVV10 in our DFT code relaxed, mostly from a learned potential's proposal. Each element's binding energies are tied to one measured line, so the functionals' agreement on their size shows little, and it's their changes between members that test them. The runs have a frozen core, and on our test molecules r²SCAN's 2p shifts of Al, Si, P and S were on average 6 to 7% larger than all-electron PySCF's, by up to 0.6 eV, and some metals' were off by as large a share or more. A small shift whose initial- and final-state parts nearly cancel can be off by a larger one. A member with unlike atoms of an element gives the sort that its note names. Unless the quantity names an element, that atom can be of another element from one member to the next, as the one that binds comes first. Outside metals each face has its own zero, its vacuum level, so a change of binding energy between faces includes that of their potentials, and spectra wouldn't show it as it stands. Members can differ in their site and coverage, and their own records have the known errors."], "members": [{"member": "SiH2Cl2", "note": "2p3/2 of Si in ClH2Si, bonded to 2 H and Cl, and to Si of the surface; counted from free SiH2Cl2's Si bonded to 2 H and 2 Cl; its sort is unchecked against measurements", "r²SCAN": -3.06, "HSE06": -3.09, "PBEsol": -3.02}, {"member": "SiCl4", "note": "2p3/2 of Si in Cl3Si, bonded to 3 Cl, and to Si of the surface; counted from free SiCl4's Si bonded to 4 Cl; its sort is unchecked against measurements", "r²SCAN": -2.92, "HSE06": -2.94, "PBEsol": -2.87}], "agreement": {"margin": 0.1, "all methods": {"on_each_member's_sign": {"agree": 2, "disagree": 0}, "on_each_pair's_order": {"agree": 1, "disagree": 0}}, "HSE06 against r²SCAN": {"on_each_member's_sign": {"agree": 2, "disagree": 0}, "on_each_pair's_order": {"agree": 1, "disagree": 0}, "mean_difference": -0.025, "mean_absolute_difference_as_percent_of_the_mean_size": 0.8, "mean_absolute_difference_in_changes_between_members_as_percent_of_their_mean_size": 7.1}, "PBEsol against r²SCAN": {"on_each_member's_sign": {"agree": 2, "disagree": 0}, "on_each_pair's_order": {"agree": 1, "disagree": 0}, "mean_difference": 0.045, "mean_absolute_difference_as_percent_of_the_mean_size": 1.5, "mean_absolute_difference_in_changes_between_members_as_percent_of_their_mean_size": 7.1}}}, {"quantity": "Cl 2p3/2 binding energy from the clean face's vacuum level, in eV", "methods_and_checks": ["Plane-wave PAW DFT in VASP 6.6.1, as the difference of total energies with and without a core hole, corrected on a surface for the hole's periodic images. Each functional takes the same structure, which r²SCAN+rVV10 in our DFT code relaxed, mostly from a learned potential's proposal. Each element's binding energies are tied to one measured line, so the functionals' agreement on their size shows little, and it's their changes between members that test them. The runs have a frozen core, and on our test molecules r²SCAN's 2p shifts of Al, Si, P and S were on average 6 to 7% larger than all-electron PySCF's, by up to 0.6 eV, and some metals' were off by as large a share or more. A small shift whose initial- and final-state parts nearly cancel can be off by a larger one. A member with unlike atoms of an element gives the sort that its note names. Unless the quantity names an element, that atom can be of another element from one member to the next, as the one that binds comes first. Outside metals each face has its own zero, its vacuum level, so a change of binding energy between faces includes that of their potentials, and spectra wouldn't show it as it stands. Members can differ in their site and coverage, and their own records have the known errors."], "members": [{"member": "SiH2Cl2", "note": "2p3/2 of Cl, bonded to Si of the surface; its sort is unchecked against measurements", "r²SCAN": 203.76, "HSE06": 203.69, "PBEsol": 203.75}, {"member": "SiCl4", "note": "2p3/2 of Cl, bonded to Si of the surface; its sort is unchecked against measurements", "r²SCAN": 203.7, "HSE06": 203.62, "PBEsol": 203.68}], "agreement": {"margin": 0.1, "all methods": {"on_each_member's_sign": {"agree": 2, "disagree": 0}, "on_each_pair's_order": {"agree": 0, "disagree": 0, "too_close_to_tell": 1}}, "HSE06 against r²SCAN": {"on_each_member's_sign": {"agree": 2, "disagree": 0}, "on_each_pair's_order": {"agree": 0, "disagree": 0, "too_close_to_tell": 1}, "mean_difference": -0.075, "mean_absolute_difference_as_percent_of_the_mean_size": 0.0, "mean_absolute_difference_in_changes_between_members_as_percent_of_their_mean_size": null}, "PBEsol against r²SCAN": {"on_each_member's_sign": {"agree": 2, "disagree": 0}, "on_each_pair's_order": {"agree": 0, "disagree": 0, "too_close_to_tell": 1}, "mean_difference": -0.015, "mean_absolute_difference_as_percent_of_the_mean_size": 0.0, "mean_absolute_difference_in_changes_between_members_as_percent_of_their_mean_size": null}}}, {"quantity": "shift from the substrate's own line, of a surface atom that the species has changed, in eV", "methods_and_checks": ["Plane-wave PAW DFT in VASP 6.6.1, as the difference of total energies with and without a core hole, corrected on a surface for the hole's periodic images. Each functional takes the same structure, which r²SCAN+rVV10 in our DFT code relaxed, mostly from a learned potential's proposal. Each element's binding energies are tied to one measured line, so the functionals' agreement on their size shows little, and it's their changes between members that test them. The runs have a frozen core, and on our test molecules r²SCAN's 2p shifts of Al, Si, P and S were on average 6 to 7% larger than all-electron PySCF's, by up to 0.6 eV, and some metals' were off by as large a share or more. A small shift whose initial- and final-state parts nearly cancel can be off by a larger one. A member with unlike atoms of an element gives the sort that its note names. Unless the quantity names an element, that atom can be of another element from one member to the next, as the one that binds comes first. Outside metals each face has its own zero, its vacuum level, so a change of binding energy between faces includes that of their potentials, and spectra wouldn't show it as it stands. Members can differ in their site and coverage, and their own records have the known errors."], "members": [{"member": "SiH2Cl2", "note": "2p3/2 of surface Si bonded to 3 Si, and to Cl of the species; its sort is unchecked against measurements", "r²SCAN": 1.04, "HSE06": 1.06, "PBEsol": 0.92}, {"member": "SiCl4", "note": "2p3/2 of surface Si bonded to 3 Si, and to Cl of the species; its sort is unchecked against measurements", "r²SCAN": 1.02, "HSE06": 1.04, "PBEsol": 0.9}], "agreement": {"margin": 0.1, "all methods": {"on_each_member's_sign": {"agree": 2, "disagree": 0}, "on_each_pair's_order": {"agree": 0, "disagree": 0, "too_close_to_tell": 1}}, "HSE06 against r²SCAN": {"on_each_member's_sign": {"agree": 2, "disagree": 0}, "on_each_pair's_order": {"agree": 0, "disagree": 0, "too_close_to_tell": 1}, "mean_difference": 0.02, "mean_absolute_difference_as_percent_of_the_mean_size": 1.9, "mean_absolute_difference_in_changes_between_members_as_percent_of_their_mean_size": null}, "PBEsol against r²SCAN": {"on_each_member's_sign": {"agree": 2, "disagree": 0}, "on_each_pair's_order": {"agree": 0, "disagree": 0, "too_close_to_tell": 1}, "mean_difference": -0.12, "mean_absolute_difference_as_percent_of_the_mean_size": 11.7, "mean_absolute_difference_in_changes_between_members_as_percent_of_their_mean_size": null}}}]}